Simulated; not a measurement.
{"formula": "Ge", "space_group": "Fd-3m", "property": "point defect", "of": {"defect": "Al on Ge's site", "site": ["Ge", "96g", 0.0674, 0.0674, 0.3704]}, "method": {"name": "HSE06 supercell at one k-point, with the atoms held where r²SCAN left them after a search in PBEsol, and corrected for its size", "program": "VASP 6.6.1, with our DFT code for the band gap and the permittivities, and pydefect 0.10.1 for the correction", "known_error": "Only two deep acceptors' levels were checked, which were 0.06 and 0.13 eV deeper than measured."}, "notes": ["Charges from +3 to −1 were calculated, in a supercell of 68 atoms whose images lie 10.8 Å apart. There, at one mean-value k-point, away from Γ, VASP relaxed 14 defect structures with PBEsol, and then, with r²SCAN, the best at each charge that the defect held. A relaxation stops, often at its first step in the second functional, once it is predicted to gain under 4 meV more in the first or 8 meV in the second, and that gain is counted. One that runs out of steps may have up to 50 meV left. The size correction (after Kumagai and Oba) uses a static permittivity of 11.6. Of three sites it is on the one that is lowest at a charge of −1, by 0.21 and 0.30 eV in PBEsol. Its other charges were started only there, and on another site its levels may differ.", "Only the nearest neighbours are listed, so longer bonds may be left out."], "caution": "Some of these results are doubtful; see the notes after them.", "structure": {"origin_choice": 2, "cell": {"a": 15.249}, "sites": [["Ge", "8a", 0.125, 0.125, 0.125], ["Ge", "32e", 0.2169, 0.2169, 0.2169], ["Ge", "96g", 0.0674, 0.0674, 0.3704]], "relaxed_in": "r²SCAN", "starting_structure": "a calculated one from the Materials Project"}, "values": {"host_band_gap_eV": 1.42, "stable_charges": [0, -1], "transition_levels": [{"charges": "0/-1", "above_valence_band_eV": null, "below_conduction_band_eV": null}]}, "ground_state": {"method": "r²SCAN", "program": "our DFT code", "energy_above_hull_meV_per_atom": 45, "magnetic_order": "none"}, "notes_on_the_results": {"notes": ["VASP then ran HSE06 on four of the defect's structures and on the perfect cell, with the atoms held. Those are the states that were stable in r²SCAN or might become so, and the hybrid hasn't tested any other charge. The valence-band top is the perfect cell's highest level, moved by r²SCAN's step from its k-point to the true top, and the gap of 1.4 eV is HSE06's by our DFT code.", "A carrier is widely spread in the hybrid. In so small a cell its exchange with itself and the size correction then make its level too deep, so that isn't settled. In our tests such acceptors came out 0.15 to 0.35 eV deeper than measured.", "A charge of +1 isn't counted, since its last carriers are probably the band's own, which only so small a cell holds near the defect.", "As the Fermi level rises through the gap, the defect's charge seems to go from +1 to 0, then −1. (+1/0) isn't settled, and came out 0.00 eV above the valence-band top and 1.42 eV below the conduction-band bottom. (0/−1) isn't settled, and came out 0.40 eV above the valence-band top and 1.02 eV below the conduction-band bottom.", "Counting from the valence-band top, the study from r²SCAN's energies, in the same gap, has (0/−1) at 0.26 eV.", "At a charge of −1, it has 4 Ge at 2.45 to 2.47 Å, where Ge had 4 Ge at 2.45 to 2.48 Å. At a charge of 0, with one unpaired electron, it has 4 Ge at 2.46 to 2.56 Å, where Ge had 4 Ge at 2.45 to 2.48 Å. At a charge of +1, it has 4 Ge at 2.46 to 2.59 Å, where Ge had 4 Ge at 2.45 to 2.48 Å.", "At a charge of +1 and 0 a carrier has a wide orbital, which in so small a cell gains up to 0.07 eV too much by exchange with itself, so it may be bound that much less.", "The remaining notes are on the crystal's structure and ground state.", "Another structure of this formula, a measured one (COD 9011999) in space group Fd-3m too but with its atoms arranged differently, lies 44 meV per atom below the crystal.", "At its size, the gap in r²SCAN is typically 20 to 40% too narrow, by our tests, and can be under half the real one."]}, "run_times": {"this_property": ["Our DFT code, r²SCAN single point (34 atoms, 16 k-points): 17 s on 4 vCPUs (AMD EPYC).", "Our DFT code, HSE06 single point with band energies (34 atoms, 16 k-points, bands at 1 k-point): 1.9 min on 32 vCPUs (AMD EPYC).", "Our DFT code, r²SCAN single point with band energies (34 atoms, 3×3×3 k-mesh, bands at 4 k-points): 10 s on 16 vCPUs (AMD EPYC).", "Our DFT code, r²SCAN DFPT Γ-point phonons, permittivity and Born charges with their ground state (34 atoms, 3×3×3 k-mesh, 4×4×4 k-mesh for the density and further k-points of its own for the field's response): 4.8 min on 16 vCPUs (AMD EPYC).", "pydefect, finite-size charge corrections, 19 runs: 2 to 3 s each on 4 vCPUs (AMD EPYC), summing to 54 s.", "Its runs, timed or not, include those on the perfect crystal, and the semilocal search for the defect's structures."]}}